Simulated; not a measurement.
{"formula": "BaWO4", "space_group": "I4_1/a", "property": "an insulator's quasiparticle gap, as photoemission measures it", "method": {"name": "G₀W₀, starting from the crystal as relaxed in r²SCAN", "program": "dft", "settings": {"start": "HSE06"}, "as_run": ["G₀W₀ from HSE06, by the DFT code, on the structure that r²SCAN relaxed in the DFT code, with the screening's full dependence on frequency and without spin–orbit coupling or phonons."], "by_quantity": ["band gap, least direct gap: G₀W₀ from HSE06"], "in_general": "One step of many-body perturbation theory corrects a starting functional's band edges for screened exchange and correlation. Excitons, phonons and spin–orbit coupling, which usually lower absorption edges, are left out. Started from r²SCAN it averaged 0.1 eV above 24 simple solids' measured gaps, and started from HSE06 0.3, scattering by 0.2. From r²SCAN, shallow filled d levels left gaps too narrow, by 1.4 eV in CuCl and 0.5 in ZnO, probably partly because our basis is incomplete. The DFT code calculates the quasiparticle levels. Our own scripts extrapolate them in plane waves and k-points, interpolate the corrections onto the crystal's denser bands, and for heavy atoms may estimate spin–orbit coupling from its effect in r²SCAN."}, "notes": ["G₀W₀ from HSE06, by the DFT code, on the structure that r²SCAN relaxed in the DFT code, with the screening's full dependence on frequency and without spin–orbit coupling or phonons."], "values": {"band_gap_by_G₀W₀_from_HSE06_in_eV": 7.69, "least_direct_gap_by_G₀W₀_from_HSE06_in_eV": 7.75, "excess_of_the_least_direct_gap_over_the_band_gap_by_G₀W₀_from_HSE06_in_eV": 0.06}, "structure": {"origin_choice": 2, "cell": {"a": 5.644, "c": 12.687}, "sites": [["Ba", "4a", 0, 0.25, 0.125], ["W", "4b", 0, 0.25, 0.625], ["O", "16f", 0.125, 0.0196, 0.7036]], "relaxed_in": "r²SCAN", "starting_structure": "a calculated one from the Materials Project"}, "notes_on_the_results": {"notes": ["Band gap by G₀W₀: 7.69 eV, indirect, from Γ to the zone-boundary point k = (0, 0, 1). The least direct gap is 7.75 eV, at Γ. Here k is in the reciprocal axes of the conventional cell.", "In HSE06, G₀W₀'s two edge states lie 6.34 eV apart. With bare exact exchange in place of HSE06's exchange and correlation they would lie 15.2 eV apart, so screening takes back 7.5 eV. The quasiparticles' weights Z are 0.79 at the top and 0.84 at the bottom.", "Convergence: 32 k-points, with the screening and the empty bands cut off at 100 eV, give an unconverged 7.51 eV. Extrapolating the mesh, from 16 and 32 points, changes that by 0.00 eV. Extrapolating the basis, by runs with harder PAW files and cutoffs of up to 260 eV on a coarser mesh, from r²SCAN, and by a remainder that is fitted to higher cutoffs in small cells, changes it by +0.19 eV. The numerical error is about ±0.07 eV, mostly from the basis.", "Spin–orbit coupling narrows r²SCAN's gap by 0.05 eV."], "on_the_method": {"caveats": ["The numerical error is about ±0.07 eV, mostly from the basis."], "uncertainty_of_the_calculation": {"band gap": "0.07 eV"}}}, "run_times": {"this_calculation": ["G₀W₀@HSE06 quasiparticle energies with their ground state (12 atoms, 16 k-points, 507 bands, 100 eV screening cutoff): 14 min on 4 vCPUs (Intel Xeon).", "G₀W₀@HSE06 quasiparticle energies with their ground state (12 atoms, 32 k-points, 507 bands, 100 eV screening cutoff): 4.2 min on 16 vCPUs (AMD EPYC).", "G₀W₀@r²SCAN quasiparticle energies with their ground state, 3 runs (12 atoms, 4 k-points): from 90 s (507 bands, 100 eV screening cutoff) to 14 min (1,034 bands, 165 eV screening cutoff) on 4 vCPUs (Intel Xeon), summing to 20 min.", "G₀W₀@r²SCAN quasiparticle energies with their ground state (12 atoms, 4 k-points, 1,986 bands, 260 eV screening cutoff): 5.5 min on 16 vCPUs (AMD EPYC).", "r²SCAN+SOC single point with band energies (12 atoms, 4×4×4 k-mesh, with a search for the band edges over many further k-points): 2.1 min on 16 vCPUs (Intel Xeon).", "r²SCAN single point with band energies (12 atoms, 4×4×4 k-mesh, bands at 1 k-point): 11 s on 4 vCPUs (Intel Xeon).", "Together these used 5.4 vCPU-hours."]}}